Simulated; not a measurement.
{"formula": "Cd2Os2O7", "space_group": "Fd-3m", "property": "band gap and magnetic moments under pressure", "method": {"name": "r²SCAN, from cells of slightly less and more volume with the shape and atoms relaxed, at 0 K", "program": "dft", "known_error": "In our tests of r²SCAN on nine mostly stiff crystals without moments, the gap's dE/d ln V was on average 1.0 eV from the measured one and its dE/dP 7 meV per GPa, though a soft crystal's error per GPa can be many times that, and those tests say nothing of a magnet's slopes."}, "notes": ["The slopes leave out spin–orbit coupling, which can change them.", "The remaining notes are on the crystal's structure and ground state.", "With spin–orbit coupling a gap in r²SCAN is usually too narrow, so it needn't be nearer the real one than the gap without.", "The magnetic orders were compared without spin–orbit coupling, which is strong on Os, and can change which is lowest.", "r²SCAN can choose the wrong magnetic order, or give one to a crystal that really has none."], "caution": "The crystal's structure or ground state is in some doubt; see the notes after the results.", "structure": {"origin_choice": 2, "cell": {"a": 10.196}, "sites": [["Cd", "16c", 0, 0, 0], ["Os", "16d", 0.5, 0.5, 0.5], ["O", "8a", 0.125, 0.125, 0.125], ["O", "48f", 0.4309, 0.125, 0.125]], "relaxed_in": "r²SCAN", "starting_structure": "a calculated one from the Materials Project"}, "values": {"gap_slope_with_pressure_meV_per_GPa": -12.7, "gap_slope_with_log_volume_eV": 2.38, "least_direct_gap_slope_with_log_volume_eV": 1.72, "log_moment_slope_with_log_volume": 0.15, "hydrostatic_bulk_modulus_GPa": 188}, "measured": ["The measured bulk modulus is 190.4 GPa, at 4 K, by x-ray diffraction under pressure, on a single crystal (Wang et al., Nature Communications, 2018).", "A bulk modulus that is fitted to volumes under pressure depends on how fast the fit lets it rise with pressure, and can be off by several per cent. At room temperature it also tends to lie below its value at 0 K.", "Measured: bulk modulus 190.4 GPa (pyrochlore, single crystal, 4 K, high-pressure single-crystal X-ray diffraction)."], "ground_state": {"method": "r²SCAN", "program": "dft", "energy_above_hull_meV_per_atom": 0, "band_gap_eV": 0.36, "band_gap_with_spin_orbit_eV": 0.24, "magnetic_order": "antiferromagnetic"}, "notes_on_the_results": {"notes": ["With 1% less and more volume (steps of 0.01 in ln V), and the shape and atoms relaxed, in the same magnetic order, the pressure changes by +1.92 and −1.84 GPa, which is a bulk modulus of 188 GPa.", "The r²SCAN gap changes by −24 meV when squeezed and by +24 meV when stretched, so dE/d ln V is 2.38 eV and dE/dP is −12.7 meV per GPa.", "The least direct gap changes by −17 meV when squeezed and by +17 meV when stretched, so its dE/d ln V is 1.72 eV and its dE/dP is −9.1 meV per GPa.", "The integral of the spin density's size, which is 0.36 μB per atom, changes by −0.16% when squeezed and by +0.13% when stretched, so d ln m/d ln V is 0.15.", "The remaining notes are on the crystal's structure and ground state.", "In its magnetic order, a distortion shifts atoms by up to 0.07 Å, which is averaged out in the structure that is given.", "The ground state's band edges weren't searched for again with spin–orbit coupling, so its gap with that may be too wide.", "Without a U, the gap in r²SCAN of a compound with moments on an open d shell can be several times too narrow."]}, "run_times": {"this_property": ["r²SCAN relaxation in a fixed cell, 5 runs (44 atoms, 72 k-points, spin-polarised): from 41 s (1 step) to 2.7 min (7 steps) on 16 vCPUs (AMD EPYC), summing to 8.0 min.", "r²SCAN single point with band energies, 3 runs (44 atoms, 72 k-points, bands at 21 k-points, spin-polarised): 56 to 70 s each on 16 vCPUs (AMD EPYC), summing to 3.0 min.", "Together these used 3.0 vCPU-hours."]}}